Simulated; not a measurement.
{"formula": "CdZn3Se4", "space_group": "Amm2", "property": "point defect", "of": {"defect": "Zn on Cd's site"}, "method": {"name": "HSE06 supercell at one k-point, with the atoms held where r²SCAN+rVV10 left them after a search in PBEsol, and corrected for its size", "program": "VASP 6.6.1, with our DFT code for the band gap and the permittivities, and pydefect 0.10.1 for the correction"}, "notes": ["Charges from +2 to −2 were calculated, in a supercell of 48 atoms whose images lie 10.8 Å apart. There, at one mean-value k-point, away from Γ, VASP relaxed 15 defect structures with PBEsol, and then, with r²SCAN+rVV10, the best at each charge that the defect held. A relaxation stops, often at its first step in the second functional, once it is predicted to gain under 4 meV more in the first or 8 meV in the second, and that gain is counted. One that runs out of steps may have up to 50 meV left. The size correction (after Kumagai and Oba) uses a static permittivity of 9.6 to 9.7 by axis.", "VASP then ran HSE06 on one of the defect's structures and on the perfect cell, with the atoms held. Those are the states that were stable in r²SCAN or might become so, and the hybrid hasn't tested any other charge. The valence-band top is the perfect cell's highest level, moved by r²SCAN's step from its k-point to the true top, and the gap of 2.0 eV is HSE06's by our DFT code.", "An electron that might trap itself beside it wasn't sought. Only the nearest neighbours are listed, so longer bonds may be left out.", "The remaining notes are on the crystal's structure and ground state.", "The gap in r²SCAN+rVV10 is typically 20 to 30% too narrow, by our tests."], "caution": "The crystal's structure or ground state is in some doubt; see the notes after the results.", "values": {"host_band_gap_eV": 2.03, "stable_charges": [0], "transition_levels": []}, "structure": {"cell": {"a": 4.057, "b": 8.147, "c": 11.548}, "sites": [["Cd", "2a", 0, 0, 0], ["Zn", "2a", 0, 0, 0.4969], ["Zn", "4e", 0.5, 0.2486, 0.2477], ["Se", "2b", 0.5, 0, 0.3722], ["Se", "2b", 0.5, 0, 0.8606], ["Se", "4d", 0, 0.2381, 0.6284]], "relaxed_in": "r²SCAN+rVV10", "starting_structure": "a calculated one from the Materials Project"}, "ground_state": {"method": "r²SCAN+rVV10", "program": "our DFT code", "energy_above_hull_meV_per_atom": 19, "magnetic_order": "none"}, "notes_on_the_results": {"notes": ["The defect is neutral at every Fermi level, with no level found in the gap. No positive state was found to be stable in the gap. No negative state was found to be stable in the gap.", "Counting from the valence-band top, the study from r²SCAN+rVV10's energies, in the same gap, has no level in the gap.", "At a charge of 0, it has 4 Se at 2.43 to 2.45 Å, where Cd had 4 Se at 2.59 Å.", "The remaining notes are on the crystal's structure and ground state.", "Another structure of this formula, one from the Materials Project in space group P-43m, lies 6 meV per atom below the crystal."], "on_the_method": {"known_error": "This sort of defect wasn't checked systematically, but donors' levels deeper than 0.1 eV were 0.3 eV from measured ones on average, and anion vacancies' 0.5 eV."}}, "run_times": {"this_property": ["Our DFT code, r²SCAN single point, 2 runs (8 atoms): 9 s (54 k-points) and 20 s (224 k-points) on 4 vCPUs (AMD EPYC).", "Our DFT code, r²SCAN single point with band energies, 2 runs (8 atoms, 54 k-points): 8 s (bands at 4 k-points) and 14 s (bands at 76 k-points) on 4 vCPUs (AMD EPYC).", "Our DFT code, HSE06 single point (8 atoms, 54 k-points): 24 s on 16 vCPUs (AMD EPYC).", "Our DFT code, r²SCAN single point with band energies (8 atoms, 96 k-points, bands at 4 k-points): 11 s on 4 vCPUs (Intel Xeon).", "Our DFT code, r²SCAN DFPT Γ-point phonons, permittivity and Born charges with their ground state (8 atoms, 80 k-points, 539-point k-mesh for the density and further k-points of its own for the field's response): 2.6 min on 16 vCPUs (Intel Xeon).", "pydefect, finite-size charge corrections, 12 runs: 2 to 3 s each on 4 vCPUs (Intel Xeon), summing to 28 s.", "Its runs, timed or not, include those on the perfect crystal, and the semilocal search for the defect's structures."]}}